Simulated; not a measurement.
{"formula": "BaVOF4", "space_group": "Fdd2", "property": "shifts of the vibrations at Γ with pressure", "method": {"name": "harmonic modes at Γ, from force constants by displacements in r²SCAN+U, in cells with 2% less and more volume, with the shape and atoms relaxed, in the same magnetic order", "program": "The DFT code, with our own scripts for the modes and their slopes", "known_error": "We haven't tested a magnet's slopes against measurement, but in 14 insulators without moments, half of 62 measured slopes, all under 10 cm⁻¹ per GPa, were met within 0.4."}, "notes": ["A Grüneisen parameter is −d ln ν/d ln V, and a slope is that times the frequency over the bulk modulus, both at zero pressure and 0 K.", "Under 50 cm⁻¹ neither a Grüneisen parameter nor a slope counts as a value, since a small error in the forces can change them much.", "In our tests, two codes' Grüneisen parameters differed by up to 0.15 for lines above 170 cm⁻¹, and mostly by up to 0.4 for those from 90 to 150, and none under 90 was compared. For a line near 90 cm⁻¹ that pressure softens fast, they were −5.9 and −4.4.", "Polar modes are taken at their transverse frequencies.", "The remaining notes are on the crystal's structure and ground state.", "A real form can lie above another if it is made at high pressure or temperature. DFT can also misrank two forms, as r²SCAN puts rutile above anatase, and hcp Co above bcc.", "In our tests on five chlorides and bromides, the gap in r²SCAN with a U was up to 1.5 eV too narrow. We have tested no fluoride, whose gap may be several eV too narrow.", "r²SCAN+U can choose the wrong magnetic order, or give one to a crystal that really has none.", "A U can give moments to a compound with one d electron that really has none, as it does the metal SrVO₃, and VO₂, whose ions really pair."], "caution": "The crystal's structure or ground state is in some doubt; see the notes after the results.", "values": {"highest_mode_slope_cm-1_per_GPa": 4.3, "highest_mode_gruneisen_parameter": 0.23, "least_gruneisen_parameter_of_modes_from_50_cm-1": -2.3, "modes": [{"frequency_cm-1": 31, "symmetry": "B2", "allowed_in": "Raman and infrared", "gruneisen_parameter": null, "slope_cm-1_per_GPa": null, "kinetic_energy_and_motion": "Ba 48%, F 46%"}, {"frequency_cm-1": 32, "symmetry": "A1", "allowed_in": "Raman and infrared", "gruneisen_parameter": null, "slope_cm-1_per_GPa": null, "kinetic_energy_and_motion": "Ba 55%, F 24%, V 16%"}, {"frequency_cm-1": 41, "symmetry": "B1", "allowed_in": "Raman and infrared", "gruneisen_parameter": null, "slope_cm-1_per_GPa": null, "kinetic_energy_and_motion": "Ba 49%, F 34%, V 17%"}, {"frequency_cm-1": 52, "symmetry": "A2", "allowed_in": "Raman", "gruneisen_parameter": 1.6, "slope_cm-1_per_GPa": 1.6, "kinetic_energy_and_motion": "Ba 73%, F 22%"}, {"frequency_cm-1": 56, "symmetry": "B1", "allowed_in": "Raman and infrared", "gruneisen_parameter": -2.3, "slope_cm-1_per_GPa": -2.4, "kinetic_energy_and_motion": "F 47%, O 32%, Ba 17%"}, {"frequency_cm-1": 64, "symmetry": "A2", "allowed_in": "Raman", "gruneisen_parameter": 3.6, "slope_cm-1_per_GPa": 4.4, "kinetic_energy_and_motion": "Ba 60%, F 19%"}, {"frequency_cm-1": 66, "symmetry": "B2", "allowed_in": "Raman and infrared", "gruneisen_parameter": 1.2, "slope_cm-1_per_GPa": 1.4, "kinetic_energy_and_motion": "Ba 73%"}, {"frequency_cm-1": 71, "symmetry": "A2", "allowed_in": "Raman", "gruneisen_parameter": 1.1, "slope_cm-1_per_GPa": 1.6, "kinetic_energy_and_motion": "Ba 77%"}, {"frequency_cm-1": 74, "symmetry": "A1", "allowed_in": "Raman and infrared", "gruneisen_parameter": -0.3, "slope_cm-1_per_GPa": -0.4, "kinetic_energy_and_motion": "F 44%, Ba 33%, O 20%"}, {"frequency_cm-1": 83, "symmetry": "A1", "allowed_in": "Raman and infrared", "gruneisen_parameter": 1.2, "slope_cm-1_per_GPa": 1.9, "kinetic_energy_and_motion": "F 46%, Ba 45%"}, {"frequency_cm-1": 83, "symmetry": "B1", "allowed_in": "Raman and infrared", "gruneisen_parameter": 1.4, "slope_cm-1_per_GPa": 2.2, "kinetic_energy_and_motion": "F 54%, Ba 29%"}, {"frequency_cm-1": 86, "symmetry": "B2", "allowed_in": "Raman and infrared", "gruneisen_parameter": 0.2, "slope_cm-1_per_GPa": 0.3, "kinetic_energy_and_motion": "O 44%, F 34%, Ba 15%"}, {"frequency_cm-1": 96, "symmetry": "A1", "allowed_in": "Raman and infrared", "gruneisen_parameter": 1.0, "slope_cm-1_per_GPa": 1.8, "kinetic_energy_and_motion": "Ba 52%, F 29%"}, {"frequency_cm-1": 102, "symmetry": "A2", "allowed_in": "Raman", "gruneisen_parameter": 2.1, "slope_cm-1_per_GPa": 4.0, "kinetic_energy_and_motion": "F 61%, Ba 17%, V 17%"}, {"frequency_cm-1": 103, "symmetry": "B2", "allowed_in": "Raman and infrared", "gruneisen_parameter": 1.8, "slope_cm-1_per_GPa": 3.6, "kinetic_energy_and_motion": "Ba 68%, F 23%"}, {"frequency_cm-1": 114, "symmetry": "A2", "allowed_in": "Raman", "gruneisen_parameter": 1.2, "slope_cm-1_per_GPa": 2.6, "kinetic_energy_and_motion": "Ba 35%, O 31%, F 23%"}, {"frequency_cm-1": 116, "symmetry": "B1", "allowed_in": "Raman and infrared", "gruneisen_parameter": 2.1, "slope_cm-1_per_GPa": 4.5, "kinetic_energy_and_motion": "Ba 62%, F 26%"}, {"frequency_cm-1": 120, "symmetry": "B1", "allowed_in": "Raman and infrared", "gruneisen_parameter": 1.6, "slope_cm-1_per_GPa": 3.7, "kinetic_energy_and_motion": "Ba 51%, F 26%"}, {"frequency_cm-1": 125, "symmetry": "A1", "allowed_in": "Raman and infrared", "gruneisen_parameter": 2.5, "slope_cm-1_per_GPa": 6.0, "kinetic_energy_and_motion": "Ba 38%, F 37%"}, {"frequency_cm-1": 126, "symmetry": "B2", "allowed_in": "Raman and infrared", "gruneisen_parameter": 2.3, "slope_cm-1_per_GPa": 5.4, "kinetic_energy_and_motion": "F 30%, O 26%, Ba 23%"}, {"frequency_cm-1": 137, "symmetry": "A2", "allowed_in": "Raman", "gruneisen_parameter": 1.6, "slope_cm-1_per_GPa": 4.2, "kinetic_energy_and_motion": "V 34%, F 30%, Ba 18%"}, {"frequency_cm-1": 144, "symmetry": "B1", "allowed_in": "Raman and infrared", "gruneisen_parameter": 2.5, "slope_cm-1_per_GPa": 6.8, "kinetic_energy_and_motion": "F 64%, Ba 29%"}, {"frequency_cm-1": 153, "symmetry": "A1", "allowed_in": "Raman and infrared", "gruneisen_parameter": 2.9, "slope_cm-1_per_GPa": 8.4, "kinetic_energy_and_motion": "F 74%"}, {"frequency_cm-1": 153, "symmetry": "B1", "allowed_in": "Raman and infrared", "gruneisen_parameter": 0.8, "slope_cm-1_per_GPa": 2.3, "kinetic_energy_and_motion": "F 69%, O 27%"}, {"frequency_cm-1": 159, "symmetry": "B2", "allowed_in": "Raman and infrared", "gruneisen_parameter": 3.1, "slope_cm-1_per_GPa": 9.2, "kinetic_energy_and_motion": "F 51%, V 26%, Ba 15%"}, {"frequency_cm-1": 160, "symmetry": "A1", "allowed_in": "Raman and infrared", "gruneisen_parameter": 0.9, "slope_cm-1_per_GPa": 2.9, "kinetic_energy_and_motion": "F 81%, O 19%"}, {"frequency_cm-1": 163, "symmetry": "A2", "allowed_in": "Raman", "gruneisen_parameter": 3.3, "slope_cm-1_per_GPa": 10.3, "kinetic_energy_and_motion": "F 57%, V 23%"}, {"frequency_cm-1": 174, "symmetry": "B1", "allowed_in": "Raman and infrared", "gruneisen_parameter": 0.72, "slope_cm-1_per_GPa": 2.4, "kinetic_energy_and_motion": "F 70%, V 23%"}, {"frequency_cm-1": 174, "symmetry": "A1", "allowed_in": "Raman and infrared", "gruneisen_parameter": 1.31, "slope_cm-1_per_GPa": 4.3, "kinetic_energy_and_motion": "F 68%, V 22%"}, {"frequency_cm-1": 184, "symmetry": "B2", "allowed_in": "Raman and infrared", "gruneisen_parameter": 0.89, "slope_cm-1_per_GPa": 3.1, "kinetic_energy_and_motion": "F 62%, O 24%"}, {"frequency_cm-1": 191, "symmetry": "A2", "allowed_in": "Raman", "gruneisen_parameter": 0.74, "slope_cm-1_per_GPa": 2.7, "kinetic_energy_and_motion": "F 68%, O 18%"}, {"frequency_cm-1": 193, "symmetry": "A1", "allowed_in": "Raman and infrared", "gruneisen_parameter": 0.93, "slope_cm-1_per_GPa": 3.4, "kinetic_energy_and_motion": "F 91%"}, {"frequency_cm-1": 193, "symmetry": "B1", "allowed_in": "Raman and infrared", "gruneisen_parameter": 0.64, "slope_cm-1_per_GPa": 2.3, "kinetic_energy_and_motion": "F 92%"}, {"frequency_cm-1": 198, "symmetry": "B2", "allowed_in": "Raman and infrared", "gruneisen_parameter": 1.02, "slope_cm-1_per_GPa": 3.8, "kinetic_energy_and_motion": "F 84%"}, {"frequency_cm-1": 202, "symmetry": "B1", "allowed_in": "Raman and infrared", "gruneisen_parameter": 1.26, "slope_cm-1_per_GPa": 4.8, "kinetic_energy_and_motion": "F 52%, V 29%, O 18%"}, {"frequency_cm-1": 204, "symmetry": "A2", "allowed_in": "Raman", "gruneisen_parameter": 1.11, "slope_cm-1_per_GPa": 4.3, "kinetic_energy_and_motion": "F 88%"}, {"frequency_cm-1": 205, "symmetry": "A2", "allowed_in": "Raman", "gruneisen_parameter": 1.33, "slope_cm-1_per_GPa": 5.1, "kinetic_energy_and_motion": "F 72%, O 20%"}, {"frequency_cm-1": 207, "symmetry": "B2", "allowed_in": "Raman and infrared", "gruneisen_parameter": 0.8, "slope_cm-1_per_GPa": 3.1, "kinetic_energy_and_motion": "F 88%"}, {"frequency_cm-1": 209, "symmetry": "A1", "allowed_in": "Raman and infrared", "gruneisen_parameter": 1.4, "slope_cm-1_per_GPa": 5.5, "kinetic_energy_and_motion": "F 45%, V 29%, O 26%"}, {"frequency_cm-1": 219, "symmetry": "B2", "allowed_in": "Raman and infrared", "gruneisen_parameter": 0.72, "slope_cm-1_per_GPa": 3.0, "kinetic_energy_and_motion": "F 87%"}, {"frequency_cm-1": 223, "symmetry": "A2", "allowed_in": "Raman", "gruneisen_parameter": 0.85, "slope_cm-1_per_GPa": 3.6, "kinetic_energy_and_motion": "F 86%"}, {"frequency_cm-1": 252, "symmetry": "A1", "allowed_in": "Raman and infrared", "gruneisen_parameter": 0.77, "slope_cm-1_per_GPa": 3.6, "kinetic_energy_and_motion": "F 72%, V 16%"}, {"frequency_cm-1": 257, "symmetry": "B1", "allowed_in": "Raman and infrared", "gruneisen_parameter": 1.19, "slope_cm-1_per_GPa": 5.8, "kinetic_energy_and_motion": "F 72%, V 19%"}, {"frequency_cm-1": 271, "symmetry": "B2", "allowed_in": "Raman and infrared", "gruneisen_parameter": 1.2, "slope_cm-1_per_GPa": 6.1, "kinetic_energy_and_motion": "F 71%"}, {"frequency_cm-1": 273, "symmetry": "A1", "allowed_in": "Raman and infrared", "gruneisen_parameter": 1.0, "slope_cm-1_per_GPa": 5.2, "kinetic_energy_and_motion": "F 64%, O 35%"}, {"frequency_cm-1": 273, "symmetry": "B1", "allowed_in": "Raman and infrared", "gruneisen_parameter": 0.57, "slope_cm-1_per_GPa": 3.0, "kinetic_energy_and_motion": "F 63%, O 34%"}, {"frequency_cm-1": 285, "symmetry": "A2", "allowed_in": "Raman", "gruneisen_parameter": 1.2, "slope_cm-1_per_GPa": 6.5, "kinetic_energy_and_motion": "F 76%"}, {"frequency_cm-1": 296, "symmetry": "B1", "allowed_in": "Raman and infrared", "gruneisen_parameter": 0.82, "slope_cm-1_per_GPa": 4.6, "kinetic_energy_and_motion": "F 96%"}, {"frequency_cm-1": 299, "symmetry": "A1", "allowed_in": "Raman and infrared", "gruneisen_parameter": 0.97, "slope_cm-1_per_GPa": 5.5, "kinetic_energy_and_motion": "F 95%"}, {"frequency_cm-1": 306, "symmetry": "A2", "allowed_in": "Raman", "gruneisen_parameter": 0.84, "slope_cm-1_per_GPa": 4.9, "kinetic_energy_and_motion": "F 90%"}, {"frequency_cm-1": 314, "symmetry": "B2", "allowed_in": "Raman and infrared", "gruneisen_parameter": 0.82, "slope_cm-1_per_GPa": 4.9, "kinetic_energy_and_motion": "F 86%"}, {"frequency_cm-1": 323, "symmetry": "B2", "allowed_in": "Raman and infrared", "gruneisen_parameter": 0.45, "slope_cm-1_per_GPa": 2.7, "kinetic_energy_and_motion": "F 52%, O 27%, V 20%"}, {"frequency_cm-1": 327, "symmetry": "B2", "allowed_in": "Raman and infrared", "gruneisen_parameter": 0.51, "slope_cm-1_per_GPa": 3.1, "kinetic_energy_and_motion": "F 84%"}, {"frequency_cm-1": 329, "symmetry": "B1", "allowed_in": "Raman and infrared", "gruneisen_parameter": 0.34, "slope_cm-1_per_GPa": 2.1, "kinetic_energy_and_motion": "F 53%, O 26%, V 20%"}, {"frequency_cm-1": 329, "symmetry": "A2", "allowed_in": "Raman", "gruneisen_parameter": 0.46, "slope_cm-1_per_GPa": 2.9, "kinetic_energy_and_motion": "F 68%, O 20%"}, {"frequency_cm-1": 331, "symmetry": "A2", "allowed_in": "Raman", "gruneisen_parameter": 0.69, "slope_cm-1_per_GPa": 4.3, "kinetic_energy_and_motion": "F 69%, V 17%"}, {"frequency_cm-1": 332, "symmetry": "A1", "allowed_in": "Raman and infrared", "gruneisen_parameter": 0.39, "slope_cm-1_per_GPa": 2.4, "kinetic_energy_and_motion": "F 54%, O 25%, V 22%"}, {"frequency_cm-1": 344, "symmetry": "A2", "allowed_in": "Raman", "gruneisen_parameter": 0.46, "slope_cm-1_per_GPa": 3.0, "kinetic_energy_and_motion": "F 53%, O 38%"}, {"frequency_cm-1": 347, "symmetry": "B2", "allowed_in": "Raman and infrared", "gruneisen_parameter": 0.47, "slope_cm-1_per_GPa": 3.1, "kinetic_energy_and_motion": "F 56%, O 31%"}, {"frequency_cm-1": 350, "symmetry": "A1", "allowed_in": "Raman and infrared", "gruneisen_parameter": 0.45, "slope_cm-1_per_GPa": 3.0, "kinetic_energy_and_motion": "F 55%, O 32%"}, {"frequency_cm-1": 360, "symmetry": "B1", "allowed_in": "Raman and infrared", "gruneisen_parameter": 0.57, "slope_cm-1_per_GPa": 3.9, "kinetic_energy_and_motion": "F 62%, O 31%"}, {"frequency_cm-1": 422, "symmetry": "B1", "allowed_in": "Raman and infrared", "gruneisen_parameter": 0.5, "slope_cm-1_per_GPa": 4.0, "kinetic_energy_and_motion": "F 94%; stretches V–F"}, {"frequency_cm-1": 426, "symmetry": "A1", "allowed_in": "Raman and infrared", "gruneisen_parameter": 0.55, "slope_cm-1_per_GPa": 4.4, "kinetic_energy_and_motion": "F 90%; stretches V–F"}, {"frequency_cm-1": 433, "symmetry": "B2", "allowed_in": "Raman and infrared", "gruneisen_parameter": 0.52, "slope_cm-1_per_GPa": 4.3, "kinetic_energy_and_motion": "F 98%; stretches V–F"}, {"frequency_cm-1": 439, "symmetry": "A2", "allowed_in": "Raman", "gruneisen_parameter": 0.66, "slope_cm-1_per_GPa": 5.5, "kinetic_energy_and_motion": "F 98%; stretches V–F"}, {"frequency_cm-1": 482, "symmetry": "B1", "allowed_in": "Raman and infrared", "gruneisen_parameter": 0.16, "slope_cm-1_per_GPa": 1.5, "kinetic_energy_and_motion": "F 72%, V 26%; stretches V–F"}, {"frequency_cm-1": 484, "symmetry": "A1", "allowed_in": "Raman and infrared", "gruneisen_parameter": 0.32, "slope_cm-1_per_GPa": 2.9, "kinetic_energy_and_motion": "F 77%, V 20%; stretches V–F"}, {"frequency_cm-1": 495, "symmetry": "B2", "allowed_in": "Raman and infrared", "gruneisen_parameter": 0.4, "slope_cm-1_per_GPa": 3.7, "kinetic_energy_and_motion": "F 70%, V 30%; stretches V–F"}, {"frequency_cm-1": 503, "symmetry": "A2", "allowed_in": "Raman", "gruneisen_parameter": 0.35, "slope_cm-1_per_GPa": 3.4, "kinetic_energy_and_motion": "F 69%, V 31%; stretches V–F"}, {"frequency_cm-1": 508, "symmetry": "B2", "allowed_in": "Raman and infrared", "gruneisen_parameter": 0.51, "slope_cm-1_per_GPa": 4.9, "kinetic_energy_and_motion": "F 59%, V 40%; stretches V–F"}, {"frequency_cm-1": 524, "symmetry": "A1", "allowed_in": "Raman and infrared", "gruneisen_parameter": 0.55, "slope_cm-1_per_GPa": 5.5, "kinetic_energy_and_motion": "F 67%, V 32%; stretches V–F"}, {"frequency_cm-1": 526, "symmetry": "B1", "allowed_in": "Raman and infrared", "gruneisen_parameter": 0.46, "slope_cm-1_per_GPa": 4.6, "kinetic_energy_and_motion": "F 64%, V 35%; stretches V–F"}, {"frequency_cm-1": 531, "symmetry": "A2", "allowed_in": "Raman", "gruneisen_parameter": 0.69, "slope_cm-1_per_GPa": 7.0, "kinetic_energy_and_motion": "F 76%, V 23%; stretches V–F"}, {"frequency_cm-1": 533, "symmetry": "A1", "allowed_in": "Raman and infrared", "gruneisen_parameter": 0.5, "slope_cm-1_per_GPa": 5.0, "kinetic_energy_and_motion": "F 60%, V 40%; stretches V–F"}, {"frequency_cm-1": 537, "symmetry": "B2", "allowed_in": "Raman and infrared", "gruneisen_parameter": 0.59, "slope_cm-1_per_GPa": 6.0, "kinetic_energy_and_motion": "F 78%, V 21%; stretches V–F"}, {"frequency_cm-1": 537, "symmetry": "B1", "allowed_in": "Raman and infrared", "gruneisen_parameter": 0.49, "slope_cm-1_per_GPa": 5.0, "kinetic_energy_and_motion": "F 63%, V 36%; stretches V–F"}, {"frequency_cm-1": 580, "symmetry": "A2", "allowed_in": "Raman", "gruneisen_parameter": 0.48, "slope_cm-1_per_GPa": 5.2, "kinetic_energy_and_motion": "F 62%, V 36%; stretches V–F"}, {"frequency_cm-1": 987, "symmetry": "B2", "allowed_in": "Raman and infrared", "gruneisen_parameter": 0.15, "slope_cm-1_per_GPa": 2.8, "kinetic_energy_and_motion": "O 76%, V 23%; stretches V–O"}, {"frequency_cm-1": 1000, "symmetry": "B1", "allowed_in": "Raman and infrared", "gruneisen_parameter": 0.19, "slope_cm-1_per_GPa": 3.5, "kinetic_energy_and_motion": "O 76%, V 23%; stretches V–O"}, {"frequency_cm-1": 1009, "symmetry": "A1", "allowed_in": "Raman and infrared", "gruneisen_parameter": 0.23, "slope_cm-1_per_GPa": 4.3, "kinetic_energy_and_motion": "O 76%, V 23%; stretches V–O"}, {"frequency_cm-1": 1011, "symmetry": "A2", "allowed_in": "Raman", "gruneisen_parameter": 0.23, "slope_cm-1_per_GPa": 4.3, "kinetic_energy_and_motion": "O 76%, V 23%; stretches V–O"}], "bulk_modulus_GPa": 53, "percent_change_of_axes_for_1_percent_of_volume": {"a": 0.38, "b": 0.34, "c": 0.28}}, "structure": {"cell": {"a": 7.869, "b": 27.661, "c": 7.36}, "sites": [["Ba", "16b", 0.0088, 0.1955, 0], ["V", "16b", -0.002, 0.1729, 0.5045], ["O", "16b", 0.0897, 0.4536, 0.8195], ["F", "16b", 0.0172, 0.1186, 0.6775], ["F", "16b", 0.0888, 0.2811, 0.8347], ["F", "16b", 0.083, 0.1376, 0.3018], ["F", "16b", 0.0861, 0.0493, 0.9205]], "relaxed_in": "r²SCAN+U (U = 1 eV on V)", "starting_structure": "a measured one from the Crystallography Open Database"}, "ground_state": {"method": "r²SCAN+U", "program": "dft", "energy_above_hull_meV_per_atom": 15, "magnetic_order": "ferromagnetic", "kind_of_order_is_decided_in_this_method": false}, "notes_on_the_results": {"notes": ["A separate calculation of its harmonic spectrum, by frozen waves, found no imaginary mode at its own wavevectors.", "The remaining notes are on the crystal's structure and ground state.", "The crystal lies 15 meV per atom above another structure of this formula, one built by analogy with a form of BaTiOF₄, in space group Pca2_1.", "The magnetic order is undecided, since the lowest states are too close to rank with confidence."]}, "run_times": {"this_property": ["r²SCAN+U relaxation in a fixed cell, 6 runs (28 atoms, 96 k-points, spin-polarised): from 43 s (1 step) to 2.0 min (6 steps) on 16 vCPUs, summing to 8.2 min.", "r²SCAN+U finite-difference Γ-point phonons with their ground state, 3 runs (28 atoms, 40 k-points, spin-polarised): 8.9 to 9.8 min each on 16 vCPUs (AMD EPYC), summing to 28 min.", "Together these used 9.6 vCPU-hours."]}}